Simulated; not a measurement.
{"formula": "K2LaNb5O15", "space_group": "P4/mbm", "property": "refractive index and optical absorption", "method": {"name": "r²SCAN by independent particles, moved to HSE06's gap, without excitons, local fields, phonons or spin–orbit coupling", "program": "dft", "known_error": "In our tests on 54 crystals with direct gaps over 1.2 eV, it missed the refractive index measured below the gap by 3% on average, while Abbe numbers were about a quarter too high, and absorption near the edge was often only half the measured."}, "notes": ["r²SCAN misplaces the f levels of La, so the transitions from or to them are unreliable.", "The onsets share the error of HSE06's gap. In our tests on 25 oxides of early transition metals to which it gave 2 to 4 eV, HSE06 missed the measured gap, mostly an edge of absorption, by 0.4 eV on average, and was usually too wide.", "Coordinates of k are in the reciprocal axes of the conventional cell.", "The remaining notes are on the crystal's structure and ground state.", "The gap in r²SCAN is typically 20 to 30% too narrow, by our tests."], "structure": {"cell": {"a": 12.624, "c": 3.919}, "sites": [["K", "4g", 0.1709, 0.6709, 0], ["La", "2a", 0, 0, 0], ["Nb", "2c", 0, 0.5, 0.5], ["Nb", "8j", 0.0762, 0.2146, 0.5], ["O", "2d", 0, 0.5, 0], ["O", "4h", 0.2839, 0.7839, 0.5], ["O", "8i", 0.0789, 0.1936, 0], ["O", "8j", 0.0016, 0.6571, 0.5], ["O", "8j", 0.0606, 0.8664, 0.5]], "relaxed_in": "r²SCAN", "starting_structure": "a calculated one from the Materials Project"}, "values": {"refractive_index_at_long_wavelengths": 2.21, "electronic_permittivity": 4.89, "refractive_index_at_589_nm": 2.3, "refractive_index_at_589_nm_by_polarisation": {"across c": 2.29, "along c": 2.32}, "birefringence_at_long_wavelengths": 0.028, "birefringence_at_589_nm": 0.038, "abbe_number": 19, "onset_of_direct_absorption_at_1_per_μm_eV": 3.94, "onset_above_band_gap_eV": 0.6, "onset_of_direct_absorption_at_10_per_μm_eV": 4.33, "direct_absorption_at_589_nm_per_μm": 0, "efficiency_of_an_ideal_solar_cell_0.5_μm_thick_by_direct_absorption_percent": 0.1}, "ground_state": {"method": "r²SCAN", "program": "dft", "energy_above_hull_meV_per_atom": 0, "magnetic_order": "none"}, "notes_on_the_results": {"notes": ["Every transition is moved up by 0.94 eV, which makes the least direct gap 3.70 eV, as in HSE06. The band gap in HSE06 is 3.34 eV, and without phonons nothing is absorbed between the two.", "The transition across r²SCAN's least direct gap, at a point near k = (0.33, 0.33, 0), is forbidden or nearly so: its Kane energy 2|p|²/m is under 0.01 eV. The first transition at that point whose mean Kane energy is 1 eV or more lies 0.70 eV higher.", "Up to 11 eV, the mean ε₂, smoothed by 0.1 eV, has peaks of 8.8 at 6.0 eV and 4.6 at 9.8 eV."]}, "run_times": {"this_property": ["HSE06 single point with band energies (46 atoms, 20 k-points, bands at 6 k-points): 48 s on 32 vCPUs (AMD EPYC).", "r²SCAN single point with independent-particle optics (46 atoms, 32 k-points, 393 bands, k·p interpolation between the k-points): 5.6 min on 4 vCPUs (AMD EPYC).", "r²SCAN single point with independent-particle optics (46 atoms, 32 k-points, 1 k-point for the optics, 145 empty bands): 1.8 min on 4 vCPUs (AMD EPYC).", "Together these used 55 vCPU-minutes."]}}